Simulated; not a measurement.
{"formula": "Zn12Al17", "space_group": "I-43m", "property": "plasma frequency and Fermi velocity", "method": {"name": "r²SCAN", "program": "The DFT code and BoltzTraP2 26.3.1", "known_error": "In our tests on 28 metals, its plasma frequencies missed the measured ones by 13% in the median and were mostly too high, most of all in the magnets Fe and FeSn, at 1.7 and 2.6 times the measured."}, "notes": ["BoltzTraP2 interpolated the bands from 2360 irreducible k-points. The sums over the Fermi surface are at 300 K, without spin–orbit coupling. The plasma frequency is Drude's, unscreened. All electrons are taken to have one mean free path λ, which isn't calculated. Correlations that make electrons heavier are left out."], "values": {"plasma_frequency_eV": 5.68, "rms_fermi_velocity_1e5_m_per_s": 7.63, "resistivity_times_mean_free_path_1e-16_ohm_m2": 12.8}, "structure": {"cell": {"a": 9.654}, "sites": [["Zn", "24g", 0.0938, 0.0938, 0.2844], ["Al", "2a", 0, 0, 0], ["Al", "8c", 0.3335, 0.3335, 0.3335], ["Al", "24g", 0.1413, 0.1413, 0.5467]], "relaxed_in": "r²SCAN", "starting_structure": "a calculated one from the Alexandria database"}, "ground_state": {"method": "r²SCAN", "program": "dft", "energy_above_hull_meV_per_atom": 61, "magnetic_order": "none"}, "notes_on_the_results": {"notes": ["On their own k-mesh, these sums have 0.33 states per eV and atom at the Fermi level."]}, "run_times": {"this_property": ["r²SCAN single point with band energies, 14 runs (29 atoms, 5×5×5 k-mesh): from 9 s (bands at 29 k-points) to 6.0 min (bands at 1,180 k-points) on 16 vCPUs, summing to 25 min.", "BoltzTraP2, band interpolation and Boltzmann transport, 7 runs (29 atoms, 9 bands): from 7 s (56 irreducible k-points) to 2.5 min (2,360 irreducible k-points) on 4 vCPUs (AMD EPYC), summing to 3.6 min.", "Together these used 7.0 vCPU-hours."]}}